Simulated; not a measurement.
{"formula": "TiW", "space_group": "Cmmm", "property": "Bader charges", "method": {"name": "r²SCAN, with Bader's analysis of the density", "program": "our DFT code", "known_error": "In our tests on over 100 crystals, our DFT code's and VASP's mean charges of an element differed by 0.01 e in the median, and by about 0.3 e at most, in perchlorates, where our DFT code's match a calculation with all the electrons."}, "notes": ["Sites are numbered by element in the order of the structure's list, and are given only where an element's atoms differ by 0.05 e or more.", "A Bader charge is not an oxidation state: in a salt it's usually smaller, and in an alloy it also counts how the atoms share the space.", "Our own script averages the atoms' charges, and gives any maximum of the density on a bond between two like atoms of a non-metal or metalloid to those atoms.", "Electrons between the atoms, as in an electride, count as an atom's unless the density has a maximum there.", "The values leave out spin–orbit coupling."], "caution": "The crystal's structure or ground state is in some doubt; see the notes after the results.", "structure": {"cell": {"a": 4.454, "b": 15.877, "c": 4.537}, "sites": [["Ti", "2a", 0, 0, 0], ["Ti", "4i", 0, 0.1981, 0], ["Ti", "4j", 0, 0.0975, 0.5], ["W", "2c", 0.5, 0, 0.5], ["W", "4i", 0, 0.3987, 0], ["W", "4j", 0, 0.2981, 0.5]], "relaxed_in": "r²SCAN", "starting_structure": "a calculated one from the Open Quantum Materials Database"}, "values": {"mean_charges_e": {"Ti": 1.07, "W": -1.07}, "charges_of_unlike_sites_e": {"Ti1": 1.02, "Ti2": 1.1, "Ti3": 1.06, "W1": -1.09, "W2": -1.16, "W3": -0.96}, "mean_basin_volumes_Å3": {"Ti": 10.8, "W": 21.3}}, "ground_state": {"method": "r²SCAN", "program": "our DFT code", "energy_above_hull_meV_per_atom": 44, "magnetic_order": "antiferromagnetic"}, "notes_on_the_results": {"notes": ["The remaining notes are on the crystal's structure and ground state.", "Only some starts reach its moments, and DFT often gives such a metal moments that the real one lacks, so this one's may not be real."]}, "run_times": {"this_property": ["Our DFT code, r²SCAN single point with Bader charges (20 atoms, 288 k-points, spin-polarised): 54 s on 16 vCPUs (AMD EPYC)."]}}